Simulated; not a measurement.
{"material": "amorphous Nb₀.₈Zr₀.₂O₂.₄ on monolayer WSe₂", "family": "amorphous insulators on monolayer channels", "design": {"channel": "WSe2", "host": "Nb", "guest": "Zr", "share": 0.2, "nitrogen": 0}, "what": "one periodic stack of amorphous Nb₀.₈Zr₀.₂O₂.₄ and monolayer WSe₂, with two interfaces", "formula": "Nb28W12Zr7H8O88Se24", "method": "A stack is periodic, with one perfect trigonal prismatic sheet of 12 formula units between the two faces of a film of the insulator. The film was melted and quenched alone by the learned potential PET-MAD, with every mass set to 25 u, and four hydrogens on each face, which extra anions balance (two H₂O in an oxide). Restraints kept it within 21 Å, the anions apart, and each hydrogen on an anion near its face. That potential, with D3's dispersion, laid the sheet on the film and set the stack's height. Then r²SCAN+rVV10 relaxed its atoms for up to about eight steps at Γ, and r²SCAN at one other k-point lined up the sheet and the film's middle by the potentials at their atoms. The insulator's edges are medians over 6 cells of the glass alone, which PET-MAD quenched and r²SCAN relaxed. They are from PBE0 with 1/ε∞ of exact exchange, in one snapshot of PET-MAD's zero-point and 300 K vibrations. The sheet is cut from the 2H crystal, as r²SCAN+rVV10 relaxes that. Its edges are the free sheet's in HSE06, each moved as spin–orbit coupling moves r²SCAN's. The code is our DFT code, but for the crystal, the spin–orbit shifts and the glass's ε∞, which are VASP's.", "check_against_measurements": {"summary": "This method failed its check, against 20 barriers for holes by photoemission on MoS₂ and WS₂ of one or more layers. A change of insulator was 1.31 eV off (root mean square), where 0.5 was allowed and predicting no change gives 1.28. The values were 1.0 eV off, and the worst, one each of TiO₂ and ZnO, 2.5 eV. Three changes of channel on silica were 0.95 eV off, against 0.57. Six conduction edges by internal photoemission were from 0.4 eV too low to 1.4 eV too high. These figures are from before hydrogen was tethered to the anions in the melt. The channel's gap, which the barrier for electrons subtracts, is unchecked, as are the density, the permittivity and the bonds.", "properties": {}}, "caveats": ["The barriers rest on the dipoles of the film's faces, which the potential and the assumed amount of hydrogen set, and the standard errors leave that out. The potential feels no long-range field, and nothing keeps a film unpolarised. So a stack's barriers are for the film's middle, between faces whose own can differ by 2 eV. An insulator that is grown on a sheet may meet it quite differently, and its screening of the sheet's gap isn't included.", "A stack has a gap if r²SCAN gives it over 0.3 eV at its one k-point. The others are averaged in, and the mean is unsound if they are the majority.", "By our own rule, a cell is partly crystallised if its cations' strongest Bragg peak is over half a perfect crystal's. Glassy ones have 0.15 to 0.4 of it, and some lie between.", "The hybrid's gaps of these glasses can miss those of real films by about 2 eV either way. Silica's is 9.9 eV against a measured 8.9 (Afanas'ev and Stesmans, 2000).", "The quick quench leaves defects in some films, such as molecules of water, or silicon with under four anions."], "this_stack": {"electron_barrier_ev": -0.148, "hole_barrier_ev": 3.505, "r2scan_gap_at_one_k_point_ev": 1.362}, "mean_of_all_stacks": {"electron_barrier_ev": -0.336, "hole_barrier_ev": 3.692, "percent_with_a_gap": 93.75}, "partly_crystallised": false, "strongest_bragg_peak_of_the_cations": 0.324, "closest_pair_across_without_hydrogen": {"atoms": "Se–O", "angstrom": 3.04}, "hydrogens_on_no_anion": 0, "oxygens_with_two_or_more_hydrogens": 2, "quench_ps": 14.1, "structure_from_learned_potential": {"lattice_angstrom": [[11.424, 0.0, 0.0], [-5.712, 9.894, 0.0], [0.0, 0.0, 26.296]], "sites_fractional": [["W", 0.1751, 0.6631, 0.0661], ["Se", 0.8421, 0.3298, 0.0024], ["Se", 0.842, 0.3302, 0.1292], ["W", 0.3434, 0.9969, 0.0666], ["Se", 0.0085, 0.6624, 0.0027], ["Se", 0.0084, 0.663, 0.1293], ["W", 0.1756, 0.1646, 0.0667], ["Se", 0.8419, 0.8296, 0.0031], ["Se", 0.8426, 0.8292, 0.1284], ["W", 0.3418, 0.4966, 0.0664], ["Se", 0.0088, 0.1631, 0.003], ["Se", 0.0076, 0.163, 0.1297], ["W", 0.5079, 0.8296, 0.0662], ["Se", 0.1754, 0.4965, 0.0027], ["Se", 0.1748, 0.4966, 0.1295], ["W", 0.5087, 0.3299, 0.0662], ["Se", 0.1777, 0.9988, 0.0042], ["Se", 0.1751, 0.9962, 0.1295], ["W", 0.6745, 0.6622, 0.066], ["Se", 0.3421, 0.3303, 0.0032], ["Se", 0.3424, 0.3307, 0.1299], ["W", 0.842, 0.997, 0.0661], ["Se", 0.5084, 0.6629, 0.0029], ["Se", 0.5088, 0.6633, 0.1296], ["W", 0.6753, 0.1638, 0.0659], ["Se", 0.3418, 0.83, 0.0029], ["Se", 0.3416, 0.8294, 0.1297], ["W", 0.8419, 0.4961, 0.0658], ["Se", 0.509, 0.1636, 0.0027], ["Se", 0.5093, 0.1639, 0.1297], ["W", 0.0094, 0.8293, 0.066], ["Se", 0.6753, 0.4962, 0.0026], ["Se", 0.6755, 0.4967, 0.1293], ["W", 0.0085, 0.3297, 0.0661], ["Se", 0.6751, 0.9963, 0.0028], ["Se", 0.6751, 0.9971, 0.129], ["O", 0.1268, 0.8609, 0.6428], ["O", 0.1878, 0.1405, 0.4354], ["O", 0.8587, 0.5891, 0.5855], ["O", 0.5659, 0.9315, 0.3659], ["O", 0.047, 0.8764, 0.2558], ["O", 0.648, 0.7795, 0.4272], ["O", 0.4925, 0.7133, 0.6457], ["Nb", 0.5535, 0.0651, 0.7737], ["Nb", 0.1928, 0.0529, 0.6463], ["O", 0.9346, 0.4705, 0.7667], ["O", 0.9484, 0.0578, 0.3019], ["O", 0.8772, 0.9945, 0.4132], ["O", 0.7025, 0.3238, 0.4165], ["O", 0.0334, 0.4781, 0.5866], ["Zr", 0.5558, 0.5967, 0.6912], ["O", 0.9484, 0.5507, 0.4926], ["Nb", 0.2067, 0.3843, 0.7535], ["Nb", 0.5391, 0.3038, 0.6865], ["O", 0.0759, 0.923, 0.3766], ["O", 0.1428, 0.0729, 0.8276], ["O", 0.0248, 0.667, 0.3549], ["Nb", 0.3406, 0.3681, 0.5831], ["O", 0.2312, 0.4799, 0.8161], ["O", 0.783, 0.4225, 0.324], ["Zr", 0.1445, 0.5816, 0.5248], ["O", 0.0993, 0.8557, 0.4655], ["O", 0.9698, 0.4255, 0.393], ["O", 0.751, 0.6877, 0.2492], ["O", 0.1719, 0.6762, 0.4399], ["Nb", 0.9634, 0.4843, 0.3185], ["Zr", 0.8513, 0.2755, 0.7457], ["Nb", 0.3416, 0.7241, 0.7095], ["O", 0.3345, 0.7369, 0.5522], ["Nb", 0.6937, 0.4341, 0.5627], ["Nb", 0.3235, 0.3233, 0.4423], ["Nb", 0.4619, 0.7078, 0.4599], ["O", 0.2829, 0.2783, 0.7638], ["O", 0.8208, 0.7769, 0.3372], ["O", 0.1654, 0.5388, 0.3371], ["Nb", 0.6817, 0.6303, 0.4429], ["O", 0.0239, 0.841, 0.9041], ["Zr", 0.8497, 0.3417, 0.4631], ["Nb", 0.6633, 0.6106, 0.3101], ["O", 0.6179, 0.204, 0.7166], ["O", 0.8941, 0.3078, 0.6703], ["O", 0.1974, 0.6834, 0.7525], ["Zr", 0.2816, 0.8608, 0.5954], ["O", 0.7221, 0.9222, 0.5734], ["O", 0.5719, 0.9281, 0.8162], ["O", 0.5972, 0.4533, 0.7266], ["O", 0.7366, 0.5683, 0.5007], ["O", 0.531, 0.895, 0.4618], ["O", 0.3136, 0.5219, 0.258], ["O", 0.56, 0.4205, 0.3062], ["O", 0.7979, 0.9423, 0.2325], ["O", 0.6436, 0.053, 0.2757], ["Nb", 0.707, 0.9903, 0.4207], ["O", 0.157, 0.3814, 0.6814], ["O", 0.7244, 0.319, 0.5248], ["O", 0.7511, 0.0542, 0.7413], ["O", 0.5209, 0.1553, 0.335], ["O", 0.4461, 0.4141, 0.6495], ["O", 0.7945, 0.1318, 0.3639], ["O", 0.6325, 0.747, 0.7474], ["Nb", 0.3512, 0.6293, 0.309], ["O", 0.1281, 0.8722, 0.7797], ["Nb", 0.0111, 0.6582, 0.7598], ["O", 0.7258, 0.6946, 0.6539], ["Nb", 0.9095, 0.0043, 0.5694], ["O", 0.2573, 0.7241, 0.6512], ["Nb", 0.4762, 0.9695, 0.3175], ["O", 0.9312, 0.3123, 0.2841], ["Nb", 0.8996, 0.8755, 0.2772], ["O", 0.0505, 0.4033, 0.4769], ["O", 0.7724, 0.1329, 0.4648], ["O", 0.9386, 0.6671, 0.7002], ["O", 0.3672, 0.6469, 0.3925], ["Nb", 0.0364, 0.3477, 0.6266], ["O", 0.2517, 0.4608, 0.5839], ["O", 0.1173, 0.7486, 0.5481], ["O", 0.4529, 0.3018, 0.4059], ["O", 0.3349, 0.0089, 0.265], ["O", 0.2036, 0.2059, 0.6113], ["O", 0.0203, 0.2763, 0.7664], ["Nb", 0.7044, 0.9054, 0.7826], ["O", 0.7053, 0.2049, 0.8047], ["Nb", 0.5236, 0.8047, 0.5833], ["O", 0.5272, 0.4231, 0.5574], ["O", 0.9068, 0.6745, 0.8118], ["O", 0.3675, 0.5704, 0.728], ["O", 0.6922, 0.55, 0.3843], ["O", 0.4906, 0.5299, 0.4507], ["O", 0.4631, 0.9035, 0.7249], ["Nb", 0.8287, 0.1276, 0.2968], ["Nb", 0.6009, 0.3272, 0.3623], ["Nb", 0.0216, 0.9755, 0.4361], ["O", 0.3122, 0.8962, 0.3646], ["O", 0.6453, 0.3462, 0.6284], ["O", 0.9899, 0.0361, 0.5069], ["Nb", 0.1643, 0.5067, 0.4141], ["O", 0.1133, 0.0372, 0.7154], ["O", 0.5341, 0.7016, 0.5261], ["O", 0.8411, 0.9128, 0.8232], ["O", 0.9612, 0.1874, 0.5876], ["Zr", 0.9104, 0.7499, 0.6336], ["O", 0.3875, 0.7985, 0.282], ["O", 0.5367, 0.6615, 0.3185], ["O", 0.3189, 0.0546, 0.5989], ["O", 0.8684, 0.7799, 0.4564], ["Nb", 0.1454, 0.8028, 0.3954], ["Nb", 0.948, 0.7124, 0.511], ["Nb", 0.2332, 0.0784, 0.7695], ["O", 0.3008, 0.3096, 0.5125], ["O", 0.9849, 0.9722, 0.6299], ["O", 0.4039, 0.0806, 0.7903], ["O", 0.0113, 0.593, 0.2591], ["O", 0.2858, 0.561, 0.4801], ["O", 0.9047, 0.8154, 0.5582], ["O", 0.7686, 0.4293, 0.8806], ["O", 0.3563, 0.153, 0.6942], ["Zr", 0.9927, 0.8711, 0.8344], ["O", 0.2243, 0.3776, 0.4022], ["O", 0.492, 0.9428, 0.5999], ["H", 0.0293, 0.6856, 0.2564], ["H", 0.2364, 0.9493, 0.2619], ["H", 0.7225, 0.8736, 0.2135], ["H", 0.3471, 0.0966, 0.2736], ["H", 0.7424, 0.3539, 0.8576], ["H", 0.8073, 0.5072, 0.8587], ["H", 0.1556, 0.4633, 0.8369], ["H", 0.0869, 0.9001, 0.9294]]}, "structure_after_r2scan": {"lattice_angstrom": [[11.424, 0.0, 0.0], [-5.712, 9.894, 0.0], [0.0, 0.0, 26.296]], "sites_fractional": [["W", 0.2368, 0.7293, 0.0825], ["Se", 0.9027, 0.3961, 0.0187], ["Se", 0.9016, 0.396, 0.1461], ["W", 0.4026, 0.0624, 0.0825], ["Se", 0.0695, 0.7283, 0.0192], ["Se", 0.0694, 0.7286, 0.1456], ["W", 0.2351, 0.2297, 0.0827], ["Se", 0.9005, 0.8954, 0.0199], ["Se", 0.9031, 0.8956, 0.1458], ["W", 0.4011, 0.562, 0.0831], ["Se", 0.0683, 0.2291, 0.0191], ["Se", 0.0689, 0.2297, 0.1467], ["W", 0.5687, 0.8961, 0.0827], ["Se", 0.2353, 0.5619, 0.0192], ["Se", 0.2344, 0.5624, 0.1466], ["W", 0.5681, 0.3957, 0.0824], ["Se", 0.236, 0.0633, 0.0191], ["Se", 0.2358, 0.063, 0.1458], ["W", 0.7341, 0.7279, 0.0832], ["Se", 0.4013, 0.3963, 0.0191], ["Se", 0.4019, 0.3956, 0.1465], ["W", 0.9023, 0.0634, 0.0829], ["Se", 0.5681, 0.7287, 0.0196], ["Se", 0.5674, 0.7288, 0.1466], ["W", 0.7353, 0.2305, 0.0821], ["Se", 0.4029, 0.896, 0.0189], ["Se", 0.4024, 0.896, 0.1463], ["W", 0.9017, 0.5618, 0.0823], ["Se", 0.5681, 0.2294, 0.0187], ["Se", 0.5685, 0.2296, 0.1461], ["W", 0.0694, 0.8956, 0.0825], ["Se", 0.7351, 0.5627, 0.0189], ["Se", 0.7352, 0.5605, 0.146], ["W", 0.0683, 0.3957, 0.0827], ["Se", 0.7356, 0.0627, 0.0192], ["Se", 0.7355, 0.0654, 0.1455], ["O", 0.1069, 0.8417, 0.6351], ["O", 0.1653, 0.1203, 0.431], ["O", 0.8425, 0.5717, 0.5816], ["O", 0.5396, 0.9154, 0.3623], ["O", 0.0383, 0.8557, 0.2592], ["O", 0.6244, 0.7598, 0.4243], ["O", 0.4697, 0.6938, 0.6406], ["Nb", 0.5336, 0.0454, 0.769], ["Nb", 0.1713, 0.0326, 0.6418], ["O", 0.9036, 0.4562, 0.7509], ["O", 0.952, 0.0515, 0.3003], ["O", 0.8542, 0.9725, 0.4078], ["O", 0.6803, 0.3084, 0.4111], ["O", 0.0161, 0.4594, 0.5815], ["Zr", 0.5317, 0.5735, 0.6862], ["O", 0.9262, 0.5309, 0.4875], ["Nb", 0.1837, 0.3696, 0.7491], ["Nb", 0.5179, 0.2841, 0.6814], ["O", 0.0566, 0.9044, 0.3701], ["O", 0.126, 0.0615, 0.8232], ["O", 0.9922, 0.6378, 0.354], ["Nb", 0.3208, 0.3455, 0.5773], ["O", 0.1975, 0.4577, 0.8122], ["O", 0.7614, 0.3959, 0.318], ["Zr", 0.1227, 0.5609, 0.5187], ["O", 0.0778, 0.8354, 0.4592], ["O", 0.9464, 0.3979, 0.387], ["O", 0.7431, 0.6909, 0.2477], ["O", 0.1538, 0.6534, 0.4356], ["Nb", 0.9428, 0.4585, 0.3129], ["Zr", 0.8271, 0.2581, 0.7378], ["Nb", 0.3211, 0.7067, 0.7024], ["O", 0.3184, 0.72, 0.5432], ["Nb", 0.6767, 0.417, 0.5584], ["Nb", 0.3008, 0.3025, 0.4363], ["Nb", 0.4347, 0.6836, 0.4578], ["O", 0.2587, 0.2623, 0.7577], ["O", 0.8097, 0.7597, 0.3371], ["O", 0.1472, 0.5282, 0.334], ["Nb", 0.6584, 0.6104, 0.4392], ["O", 0.0106, 0.8491, 0.9053], ["Zr", 0.8235, 0.3192, 0.4572], ["Nb", 0.6501, 0.6026, 0.3063], ["O", 0.5971, 0.1831, 0.7114], ["O", 0.8705, 0.2793, 0.662], ["O", 0.1738, 0.6648, 0.7445], ["Zr", 0.2643, 0.846, 0.5877], ["O", 0.7019, 0.9011, 0.5676], ["O", 0.5536, 0.9076, 0.8092], ["O", 0.5753, 0.4328, 0.722], ["O", 0.716, 0.5491, 0.4964], ["O", 0.5068, 0.8719, 0.4588], ["O", 0.3039, 0.4954, 0.2632], ["O", 0.5485, 0.4123, 0.3001], ["O", 0.768, 0.9338, 0.2462], ["O", 0.6234, 0.0398, 0.2725], ["Nb", 0.6789, 0.9643, 0.4151], ["O", 0.136, 0.3689, 0.6762], ["O", 0.7029, 0.2989, 0.5203], ["O", 0.7326, 0.034, 0.7348], ["O", 0.4949, 0.137, 0.331], ["O", 0.4232, 0.3896, 0.6449], ["O", 0.7741, 0.1007, 0.3568], ["O", 0.6154, 0.7302, 0.7397], ["Nb", 0.3382, 0.6166, 0.3082], ["O", 0.1143, 0.8612, 0.7765], ["Nb", 0.992, 0.6454, 0.756], ["O", 0.6952, 0.6637, 0.6446], ["Nb", 0.8898, 0.9846, 0.5632], ["O", 0.2393, 0.7086, 0.6434], ["Nb", 0.4596, 0.9546, 0.3089], ["O", 0.9193, 0.2934, 0.2793], ["Nb", 0.8956, 0.8654, 0.2793], ["O", 0.0254, 0.3824, 0.4718], ["O", 0.7464, 0.1112, 0.4575], ["O", 0.9162, 0.68, 0.7018], ["O", 0.35, 0.6249, 0.3893], ["Nb", 0.0173, 0.3266, 0.6206], ["O", 0.2364, 0.4421, 0.5789], ["O", 0.0988, 0.7304, 0.5412], ["O", 0.4296, 0.2872, 0.3984], ["O", 0.3163, 0.9882, 0.26], ["O", 0.1804, 0.1848, 0.6067], ["O", 0.9959, 0.2614, 0.7591], ["Nb", 0.6885, 0.887, 0.7761], ["O", 0.6865, 0.1838, 0.7989], ["Nb", 0.505, 0.7842, 0.5778], ["O", 0.5096, 0.404, 0.5539], ["O", 0.9093, 0.6608, 0.8147], ["O", 0.3463, 0.5541, 0.7235], ["O", 0.669, 0.5308, 0.3803], ["O", 0.4677, 0.509, 0.4473], ["O", 0.4413, 0.8848, 0.7188], ["Nb", 0.8188, 0.1058, 0.2909], ["Nb", 0.5807, 0.3113, 0.3552], ["Nb", 0.9984, 0.9538, 0.4291], ["O", 0.2829, 0.8641, 0.3562], ["O", 0.6289, 0.3304, 0.6247], ["O", 0.9688, 0.0132, 0.5011], ["Nb", 0.1403, 0.4841, 0.409], ["O", 0.0943, 0.0175, 0.7103], ["O", 0.5154, 0.6766, 0.5221], ["O", 0.8253, 0.8905, 0.816], ["O", 0.9435, 0.1673, 0.5802], ["Zr", 0.8866, 0.7318, 0.6294], ["O", 0.3752, 0.7805, 0.2752], ["O", 0.5297, 0.6598, 0.3173], ["O", 0.3032, 0.0395, 0.5947], ["O", 0.8463, 0.7602, 0.4513], ["Nb", 0.1218, 0.7789, 0.3893], ["Nb", 0.9292, 0.6944, 0.5053], ["Nb", 0.214, 0.0607, 0.7654], ["O", 0.2844, 0.2877, 0.5076], ["O", 0.9613, 0.9505, 0.625], ["O", 0.3869, 0.0663, 0.7857], ["O", 0.9927, 0.5772, 0.2573], ["O", 0.2602, 0.5303, 0.4759], ["O", 0.8853, 0.7951, 0.5528], ["O", 0.9413, 0.4183, 0.8604], ["O", 0.3357, 0.1315, 0.6895], ["Zr", 0.9816, 0.8604, 0.8345], ["O", 0.2017, 0.3567, 0.396], ["O", 0.4727, 0.9224, 0.5937], ["H", 0.0166, 0.6717, 0.2539], ["H", 0.2167, 0.9283, 0.2595], ["H", 0.6807, 0.877, 0.2307], ["H", 0.3306, 0.0785, 0.2641], ["H", 0.8517, 0.3399, 0.8529], ["H", 0.9185, 0.4909, 0.86], ["H", 0.121, 0.4443, 0.8326], ["H", 0.0647, 0.8861, 0.9354]]}, "definitions": "The barrier for holes is the channel's valence edge less the insulator's, and that for electrons is the insulator's conduction edge less the channel's. By our own rule, the glass's valence edge passes over one filled level for every 20 anions, which in oxides usually puts it 0.2 to 0.7 eV under the highest, and with nitrogen can put it further. Its conduction edge passes over up to as many empty levels that are spread over fewer than ten atoms.", "run_times": ["r²SCAN and HSE06 on the channel in our DFT code, 2 runs (3 to 12 atoms): 24 to 45 s each on 16 vCPUs (AMD EPYC, Intel Xeon).", "melt, quench and vibrations of the glass with PET-MAD, 6 runs (102 atoms): 2,192 to 2,818 s each on 4 vCPUs (AMD EPYC).", "r²SCAN relaxation of the glass in our DFT code, 6 runs (102 atoms): 332 to 921 s each on 16 vCPUs (AMD EPYC, Intel Xeon).", "levels of the glass in our DFT code, once with HSE06 and twice with dielectric-dependent PBE0, 6 runs (102 atoms): 300 to 539 s each on 16 vCPUs (AMD EPYC).", "melt and quench of the film with PET-MAD, 16 runs (131 atoms): 1,866 to 2,802 s each on 4 vCPUs (AMD EPYC).", "relaxation of the sheet on the film with PET-MAD and D3, 16 runs (167 atoms): 266 to 1,051 s each on 4 vCPUs (AMD EPYC).", "r²SCAN+rVV10 relaxation of the stack in our DFT code, 16 runs (167 atoms): 84 to 233 s each on 16 vCPUs (AMD EPYC, Intel Xeon)."]}